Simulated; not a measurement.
{"formula": "SrRh3Sn2", "space_group": "P6/mmm", "property": "electric field gradients and quadrupole couplings", "method": {"name": "r²SCAN", "program": "dft", "known_error": "In our tests on 74 crystals, 83 quadrupole couplings of various elements lay typically 10% from the measured ones, and within 25% four times in five, though small ones can be far off."}, "notes": ["The gradients are for atoms at rest. Vzz is the tensor's principal value of largest size. A coupling is the size of eQVzz/h, for the isotope's tabulated quadrupole moment Q (Stone, IAEA, INDC(NDS)-0833, 2021).", "Spin–orbit coupling is left out, which can move the gradients at and beside Sn. In our tests it moved some heavy elements' by next to nothing, and Bi's in Bi₂Se₃ by over half."], "caution": "Some of these results are doubtful; see the notes after them.", "structure": {"cell": {"a": 5.93, "c": 4.009}, "sites": [["Sr", "1a", 0, 0, 0], ["Rh", "3g", 0.5, 0, 0.5], ["Sn", "2c", "1/3", "2/3", 0]], "relaxed_in": "r²SCAN", "starting_structure": "a calculated one from the Alexandria database"}, "values": {"sites": {"Sr": {"Vzz_1e21_V_per_m2": 3.0, "asymmetry": 0.0, "Vzz_axis": "along c", "isotope": "87Sr", "quadrupole_coupling_size_MHz": 22.1, "highest_NQR_line_MHz": 3.69}, "Rh": {"Vzz_1e21_V_per_m2": 5.09, "asymmetry": 0.31}, "Sn": {"Vzz_1e21_V_per_m2": -14.9, "asymmetry": 0.0}}}, "ground_state": {"method": "r²SCAN", "program": "dft", "energy_above_hull_meV_per_atom": 0, "magnetic_order": "none"}, "notes_on_the_results": {"notes": ["At Rh and Sn, a coarser mesh of k-points may change the gradient by up to a quarter, or by 0.04 × 10²¹ V/m² where it is small."]}, "run_times": {"this_property": ["r²SCAN single point with electric field gradients, 2 runs (6 atoms): 21 s (1,936 k-points) and 33 s (3,920 k-points) on 4 vCPUs (AMD EPYC)."]}}